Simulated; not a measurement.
{"formula": "TaWIr2", "space_group": "Pmmm", "property": "electric field gradients and quadrupole couplings", "method": {"name": "r²SCAN", "program": "dft", "known_error": "In our tests on 74 crystals, 83 quadrupole couplings of various elements lay typically 10% from the measured ones, and within 25% four times in five, though small ones can be far off."}, "notes": ["Spin–orbit coupling is left out, which can move the gradients at and beside Ta, W and Ir. In our tests it moved some heavy elements' by next to nothing, and Bi's in Bi₂Se₃ by over half."], "caution": "Some of these results are doubtful; see the notes after them.", "structure": {"cell": {"a": 2.807, "b": 3.894, "c": 5.612}, "sites": [["Ta", "1a", 0, 0, 0], ["W", "1c", 0, 0, 0.5], ["Ir", "2t", 0.5, 0.5, 0.2557]], "relaxed_in": "r²SCAN", "starting_structure": "a calculated one from the Alexandria database"}, "values": {"sites": null}, "ground_state": {"method": "r²SCAN", "program": "dft", "energy_above_hull_meV_per_atom": 73, "magnetic_order": "none"}, "notes_on_the_results": {"notes": ["The gradients are for atoms at rest. Vzz is the tensor's principal value of largest size, in 10²¹ V/m², and η its asymmetry. C_Q is the size of eQVzz/h, for ¹⁹¹Ir, which has spin 3/2 and Q = +816 mb (Stone, IAEA, INDC(NDS)-0833, 2021). None is given as a value, since a gradient at Ir didn't settle.", "The gradient at Ir didn't settle, since its Vzz of about +0.88 changes by 0.26 on a coarser mesh of k-points.", "Vzz at other sites: Ta −5.10, W +5.12.", "At another element's site that isn't called unsure, a coarser mesh of k-points may change the gradient by up to a quarter, or by 0.04 × 10²¹ V/m² where it is small."]}, "run_times": {"this_property": ["r²SCAN single point with electric field gradients, 2 runs (4 atoms, 800 eV cutoff): 2.0 min (6,300 k-points) and 2.4 min (15,680 k-points) on 16 vCPUs (Intel Xeon)."]}}